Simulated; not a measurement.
{"formula": "Sr3CaMn2O8", "space_group": "P4mm", "property": "lattice thermal conductivity", "of": {"temperature_K": 300}, "method": {"name": "the phonons' Boltzmann equation with three-phonon, four-phonon and isotope scattering but none by spins, and wave-like tunnelling between branches, on forces from r²SCAN+U", "program": "The DFT code, phono3py 4.13 and FourPhonon 1.3, with our own scripts for the force constants", "known_error": "In our test of r²SCAN near 300 K on 7 crystals with such strongly damped phonons, it was typically a factor of 1.4 from the measured value, and mostly too low. None of those was a metal or a magnet, or held hydrogen."}, "notes": ["Sr and Ca are ordered here on sites with like surroundings, over which a real sample may mix them at random. The conductivity is the ordered model's. Scattering by disorder is left out, so the disordered alloy's may be several times lower, above all where it mixes unlike masses.", "The conductivity is a mean over directions, for the perfect lattice as it is at 0 K, whether or not that survives to this temperature.", "The force constants were fitted to the forces in 50 randomly displaced supercells, with Born charges found by perturbation theory with PBEsol+U, on the crystal as relaxed in that, with a U of 3.9 eV on Mn.", "The strongest bonds set the cubic forces' share, which says little of a loosely held atom.", "The carriers' medians are weighted by the heat that each mode carries, and that of the free path needn't be the product of the other two. These medians follow whichever modes still carry the heat, so more scattering can raise them.", "Branches are counted from the lowest at each wavevector.", "The phonons' mesh has 507 wavevectors, and a listed mode's share of the heat is that of all its equivalent wavevectors together. The modes nearest Γ also stand for the longer waves that the mesh misses, so their shares, and those of the lowest frequencies, depend on the mesh.", "Tunnelling between branches is in the conductivity, and is left out of the shares of the heat and of the medians.", "An element's sites are numbered in the order in which the structure lists them.", "The heat capacity and the diffusivity too are the vibrations' alone.", "Wavevectors q are in the reciprocal axes of the conventional cell.", "The remaining notes are on the crystal's structure and ground state.", "In our tests on oxides, the gap in r²SCAN with a U missed measured ones by 0.5 eV on average, and was about as often too wide as too narrow.", "r²SCAN+U can choose the wrong magnetic order, or give one to a crystal that really has none."], "caution": "Some of these results are doubtful; see the notes after them.", "values": {"conductivity_W_per_m_K": 4.4, "conductivity_by_axis_W_per_m_K": {"a": 5.2, "b": 5.2, "c": 2.7}, "isotopically_pure_conductivity_W_per_m_K": 4.4, "conductivity_in_100_nm_grains_W_per_m_K": 3.5, "conductivity_by_axis_within_one_100_nm_grain_W_per_m_K": {"a": 4.2, "b": 4.2, "c": 1.9}, "frequency_below_which_heat_is_carried_in_100_nm_grains_cm-1": {"50%": 93, "90%": 408}, "percent_of_heat_by_the_lowest_three_branches_in_100_nm_grains": 47, "lattice_thermal_diffusivity_mm2_per_s": 1.6, "isochoric_heat_capacity_MJ_per_m3_K": 2.67, "heat_carriers": {"median_free_path_nm": 20, "median_speed_km_per_s": 3.6, "median_lifetime_ps": 4.9, "percent_of_heat_capacity_that_carries_half_the_heat": 0.84}, "frequency_below_which_heat_is_carried_cm-1": {"50%": 78, "90%": 391}, "percent_of_heat_by_frequency_cm-1": {"0 to 50": 24, "50 to 100": 38, "100 to 150": 10, "150 to 200": 2, "200 to 250": 4, "250 to 300": 3, "300 to 350": 2, "350 to 400": 7, "400 to 450": 4, "450 to 500": 1, "over 500": 4}, "percent_of_heat_by_branch": {"1": 17, "2": 18, "3": 21, "4": 5, "5": 10, "6": 1, "7 to 42": 29}, "modes_that_carry_the_most_heat": [{"branch": 3, "at": "q = (1/13, 0, 0)", "equivalent_wavevectors": 4, "frequency_cm-1": 48, "speed_km_per_s": 7.0, "lifetime_ps": 22, "percent_of_heat": 8.3}, {"branch": 5, "at": "q = (1/13, 0, 1/3)", "equivalent_wavevectors": 8, "frequency_cm-1": 77, "speed_km_per_s": 4.8, "lifetime_ps": 12, "percent_of_heat": 4.5}, {"branch": 1, "at": "q = (1/13, 1/13, 1/3)", "equivalent_wavevectors": 8, "frequency_cm-1": 53, "speed_km_per_s": 3.9, "lifetime_ps": 14, "percent_of_heat": 3.0}, {"branch": 1, "at": "q = (1/13, 0, 1/3)", "equivalent_wavevectors": 8, "frequency_cm-1": 45, "speed_km_per_s": 3.8, "lifetime_ps": 12, "percent_of_heat": 2.9}, {"branch": 3, "at": "q = (1/13, 1/13, 0)", "equivalent_wavevectors": 4, "frequency_cm-1": 68, "speed_km_per_s": 6.6, "lifetime_ps": 9.5, "percent_of_heat": 2.9}, {"branch": 3, "at": "q = (0, 0, 1/3)", "equivalent_wavevectors": 2, "frequency_cm-1": 62, "speed_km_per_s": 6.7, "lifetime_ps": 9.7, "percent_of_heat": 2.5}, {"branch": 5, "at": "q = (1/13, 1/13, 1/3)", "equivalent_wavevectors": 8, "frequency_cm-1": 88, "speed_km_per_s": 5.8, "lifetime_ps": 5.0, "percent_of_heat": 2.4}, {"branch": 1, "at": "q = (1/13, 0, 0)", "equivalent_wavevectors": 4, "frequency_cm-1": 26, "speed_km_per_s": 3.8, "lifetime_ps": 20, "percent_of_heat": 2.3}], "heat_capacity_weighted_anharmonic_linewidth_percent_of_frequency": 4.8, "cubic_forces_at_classical_thermal_displacements_percent_of_harmonic": 14, "four_phonon_percent_of_heat_carrying_phonons_scattering": 11, "tunnelling_percent_of_conductivity": 12}, "structure": {"cell": {"a": 3.765, "c": 12.336}, "sites": [["Sr", "1a", 0, 0, 0], ["Sr", "1a", 0, 0, 0.292], ["Sr", "1b", 0.5, 0.5, 0.5061], ["Ca", "1b", 0.5, 0.5, 0.7916], ["Mn", "1a", 0, 0, 0.6535], ["Mn", "1b", 0.5, 0.5, 0.1448], ["O", "1a", 0, 0, 0.4952], ["O", "1a", 0, 0, 0.8066], ["O", "1b", 0.5, 0.5, 0.3029], ["O", "1b", 0.5, 0.5, 0.9855], ["O", "2c", 0.5, 0, 0.1457], ["O", "2c", 0.5, 0, 0.6557]], "relaxed_in": "r²SCAN+U (U = 1.7 eV on Mn)", "starting_structure": "a calculated one from the Materials Project"}, "ground_state": {"method": "r²SCAN+U", "program": "dft", "energy_above_hull_meV_per_atom": 14, "magnetic_order": "antiferromagnetic"}, "notes_on_the_results": {"notes": ["The forces are those of the antiferromagnetic state that was calculated, at 0 K. Its spins then have less symmetry than the crystal, so the fit averages the force constants over their domains, and misses the harmonic forces by 1.3%. Heat that the spins carry is left out, and so is their scattering of phonons. That scattering would lower the lattice's part, above all where the spins are disordered. In our test at 300 K, MnF₂, MnO and MnTe, and NiO and Fe₂O₃ with a U, came out at 0.7 to 1.4 times their measured conductivities, but Cr₂O₃ at 3.4 times.", "The conductivity would be 15% higher without four-phonon scattering, and 1% lower in the relaxation-time approximation.", "Our own correction for the longest sound waves, which phono3py's mesh samples poorly, gives 13% of the conductivity.", "The grains' walls are taken to scatter every phonon. The conductivity in grains includes 0.55 W/(m K) of tunnelling, which was calculated again with the walls' scattering added to the modes' widths. The values by axis within one grain include tunnelling.", "Tunnelling isn't calculated again for the mean values without four-phonon scattering and with one isotope of each element, but is held at 0.55 W/(m K).", "By the fitted force constants, the lowest optical mode at Γ is 77 cm⁻¹, moving the atoms mostly perpendicular to c, with 51% of its kinetic energy on Sr (25% on Sr3 and 16% on Sr1), 24% on O and 23% on Mn (14% on Mn1); and the lowest mode of the waves that double the cell, at A, is 11 cm⁻¹, moving the atoms mostly perpendicular to c, with 100% of its kinetic energy on O (100% on O6). Under 40 cm⁻¹ the fit can be off by tens of cm⁻¹, and can hide a weak instability. A mode can be low because its atoms are heavy, so these shares needn't show which atom is held most loosely. But a separate calculation by frozen waves gave 33 cm⁻¹ for the lowest mode of the waves that double the cell. So at least one of the two calculations is off there, and the conductivity may be too.", "At 300 K its phonons are strongly damped. Heat then also shifts their frequencies, which is left out, and can change the value by a third or more.", "A separate calculation of its harmonic spectrum, by frozen waves, found no imaginary mode at its own wavevectors."]}, "run_times": {"this_property": ["Drawing of randomly displaced supercells: 2 s on 4 vCPUs (AMD EPYC).", "r²SCAN+U single point, 54 runs (spin-polarised): from 39 s (84 atoms, 12 k-points) to 2.4 min (140 atoms, 10 k-points) on 16 vCPUs (AMD EPYC), summing to 73 min.", "PBEsol+U single point (28 atoms, 32 k-points, spin-polarised): 25 s on 4 vCPUs (AMD EPYC).", "PBEsol+U single point, 2 runs (28 atoms, spin-polarised): 19 s (100 k-points) and 22 s (128 k-points) on 16 vCPUs (AMD EPYC).", "PBEsol+U relaxation (28 atoms, 64 k-points, spin-polarised, 6 steps): 34 s on 16 vCPUs (AMD EPYC).", "PBEsol+U single point with band energies, 2 runs (28 atoms, 100 k-points, spin-polarised): 19 s (bands at 5 k-points) and 66 s (bands at 94 k-points) on 16 vCPUs (AMD EPYC).", "PBEsol+U DFPT permittivity and Born charges with their ground state (28 atoms, 64 k-points, further k-points of its own for the field's response, spin-polarised): 1.7 min on 16 vCPUs (AMD EPYC).", "phono3py and FourPhonon, phonon Boltzmann transport with three-phonon scattering and randomly sampled four-phonon processes, after a fit of force constants to given forces (14 atoms, 507 three-phonon q-points): 4.0 min on 16 vCPUs (AMD EPYC).", "Together these used 22 vCPU-hours."]}}